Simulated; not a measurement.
{"formula": "NbNiGe", "space_group": "Pnma", "property": "surface energy and work function", "of": {"face": "(1 0 0)", "terminations": ["Ni, with Ge at 0.37 Å beneath it as cut", "Nb, with Nb at 0.21 Å beneath it as cut"]}, "method": {"name": "r²SCAN on a slab", "program": "dft", "known_error": "In our r²SCAN tests, work functions were 0.2 eV too low on average and up to 0.7 (37 faces of 16 crystals), and five elements' mean surface energies within 21% of measurement; compounds' are untested."}, "notes": ["The slab has no spin, so any moment that Ni would take up at the face is left out.", "The surface stress is rough: in our test on one face of a metal, it went from 0.8 to 1.9 N/m with the mesh and the thickness.", "The cut breaks 22.3 Nb–Ni (2.84 to 2.96 Å), 18.6 Nb–Ge (2.68 to 2.71 Å), 7.4 Nb–Nb (3.32 Å) and 7.4 Ni–Ge (2.39 Å) bonds per nm², for the two new faces together.", "The slab's two sides differ, so its energy and stress are their means, and any pair of numbers is in the order of the terminations.", "The slab is bare and stoichiometric. A learned potential (PET-OMat) chose its cut and starting positions, from which r²SCAN relaxed it, with its middle held. A reconstruction may have been missed, and no other thickness was tried."], "values": {"mean_surface_energy_J_per_m2": 2.44, "work_function_eV": [4.65, 3.87], "mean_tensile_surface_stress_averaged_over_directions_N_per_m": 2.7, "outer_atoms_move_out_from_slab_middle_A": [{"Ni": -0.27}, {"Nb": -0.18}]}, "structure": {"cell": {"a": 6.295, "b": 3.756, "c": 7.173}, "sites": [["Nb", "4c", 0.0168, 0.25, 0.1768], ["Ni", "4c", 0.1592, 0.25, 0.5704], ["Ge", "4c", 0.2826, 0.25, 0.8847]], "relaxed_in": "r²SCAN", "starting_structure": "a calculated one from the Materials Project", "slab": {"atoms": 24, "thickness_A": 12.6, "surface_cell": {"a": 3.76, "b": 7.17, "gamma": 90.0}}}, "ground_state": {"method": "r²SCAN", "program": "dft", "energy_above_hull_meV_per_atom": 0, "magnetic_order": "none"}, "notes_on_the_results": {"notes": ["Another cut of this face gives 2.5 J/m², as the mean of its two sides.", "Another cut of this face gives 2.59 J/m²."]}, "run_times": {"this_property": ["The learned potential PET-OMat, first guess at the structure, which DFT may not use (12 atoms): 9 s on 4 vCPUs (Intel Xeon).", "The learned potential PET-OMat, screening and relaxations of candidate slabs, 3 runs (at most 112 atoms): from 47 s (1 face) to 2.8 min (14 faces) on 16 vCPUs (AMD EPYC), summing to 4.7 min.", "r²SCAN relaxation in a fixed cell, 6 runs (cell with vacuum): from 22 s (24 atoms, 60 k-points, 6 steps) to 1.9 min (60 atoms, 24 k-points, 5 steps) on 16 vCPUs (AMD EPYC), summing to 5.9 min.", "r²SCAN single point, 10 runs: from 21 s (12 atoms, 1,350 k-points) to 1.9 min (48 atoms, 60 k-points, cell with vacuum) on 16 vCPUs (AMD EPYC), summing to 7.9 min.", "Together these used 4.9 vCPU-hours.", "These runs were for 6 cuts of its faces together."]}}